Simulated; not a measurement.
{"formula": "Ba2(CN2)BrCl", "space_group": "Cm", "property": "effective masses", "method": {"name": "r²SCAN+rVV10 without spin–orbit coupling or phonons, as the bare bands' conductivity masses, averaged over each edge's carriers at 300 K", "program": "The DFT code and BoltzTraP2 26.3.1", "known_error": "We have no test on bands as narrow as its holes', whose masses depend strongly on the functional, and whose real carriers often hop as small polarons, while in our tests the electrons' masses of 12 semiconductors were 8% off HSE06's."}, "notes": ["A carrier's mass is the harmonic mean over directions.", "The distance to the next band is the least at one k-point, among the states within 0.1 eV of the edge.", "Coordinates of k are in the reciprocal axes of the conventional cell.", "The remaining notes are on the crystal's structure and ground state.", "The gap in r²SCAN+rVV10 is typically 20 to 30% too narrow, by our tests."], "caution": "Some of these results are doubtful; see the notes after them.", "structure": {"cell": {"a": 10.203, "b": 4.607, "c": 7.613, "beta": 96.79}, "sites": [["Ba", "2a", 0, 0, 0], ["Ba", "2a", 0.3536, 0, 0.5566], ["C", "2a", 0.6765, 0, 0.7773], ["N", "2a", 0.5654, 0, 0.8257], ["N", "2a", 0.7877, 0, 0.7294], ["Br", "2a", 0.3091, 0, 0.1257], ["Cl", "2a", 0.042, 0, 0.4321]], "relaxed_in": "r²SCAN+rVV10", "starting_structure": "a calculated one from the Open Quantum Materials Database"}, "values": {"electron_mass_mₑ": 0.57, "electron_masses_by_direction_mₑ": {"along b": 0.49, "at 17° from [101]": 0.57, "along [10−1]": 0.69}, "electron_density_of_states_mass_mₑ": 0.56, "effective_density_of_conduction_states_at_300_K_per_cm3": 1.1e+19, "conduction_bottom_at": "Γ", "distance_to_the_next_conduction_band_eV": 0.51, "hole_mass_mₑ": 11, "hole_masses_by_direction_mₑ": {"at 3° from the normal to the bc plane": 7.6, "along b": 8.4, "at 3° from c": 36}, "hole_density_of_states_mass_mₑ": 21, "effective_density_of_valence_states_at_300_K_per_cm3": 2.4e+21, "valence_top_at": "zone-boundary point k = (0.5, 0.5, −0.5)", "distance_to_the_next_valence_band_eV": 0.0}, "ground_state": {"method": "r²SCAN+rVV10", "program": "dft", "energy_above_hull_meV_per_atom": 11, "magnetic_order": "none"}, "notes_on_the_results": {"notes": ["HSE06 puts the valence top at zone-boundary point k = (1, 0, 0), so the holes' masses may differ from these."]}, "run_times": {"this_property": ["r²SCAN+rVV10 single point with band energies, 2 runs (7 atoms, 60 k-points): 14 s (bands at 1 k-point) and 21 s (bands at 94 k-points) on 4 vCPUs (Intel Xeon).", "r²SCAN+rVV10 single point with band energies, 4 runs (7 atoms, 60 k-points): from 7 s (bands at 252 k-points) to 12 s (bands at 320 k-points) on 16 vCPUs (AMD EPYC), summing to 38 s.", "BoltzTraP2, band interpolation and Boltzmann transport (7 atoms, 3 bands, 611 irreducible k-points): 10 s on 4 vCPUs (AMD EPYC).", "Together these used 13 vCPU-minutes."]}}